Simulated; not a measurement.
{"material": "amorphous Zr₀.₈Ba₀.₂O₁.₈ on GaN", "family": "amorphous insulators on GaN and silicon carbide", "design": {"channel": "GaN", "host": "Zr", "guest": "Ba", "share": 0.2, "nitrogen": 0}, "what": "one periodic stack of amorphous Zr₀.₈Ba₀.₂O₁.₈ and GaN(0001), with two interfaces", "formula": "Ba7Ga120Zr28H18N120O72", "method": "Quenched from the melt with the learned potential PET-MAD, and partly relaxed in r²SCAN with the channel's inner planes held. The barriers use this stack's line-up, HSE06 edges for the channel, and dielectric-dependent PBE0 edges for the vibrating glass. The channel is two mirrored halves, whose backs are capped with hydrogen and face each other across a gap.", "check_against_measurements": {"summary": "Barriers for holes were compared with 18 photoemission values from three groups, mostly of simple oxides on GaN. A change of insulator within one group's values was 0.63 eV off, against 1.03 eV for predicting no change, but among the metal oxides alone it was hardly better than predicting no change. Barriers for electrons failed the same check (1.6 eV off, no better than no change), and oxynitrides, the interface's own dipole and the other properties are unchecked.", "properties": {"barrier for holes": {"bar": "missed, with an error in a change of 0.63 eV, where 0.5 was allowed and predicting no change gives 1.03", "least_change_taken_as_resolved": "0.65 eV"}}, "failed": {"barrier for electrons": "an error in a change of 1.63 eV, against a bar of 0.50 and 1.60 for predicting no change"}}, "known_limit": "Against 12 measured cases on GaN and SiC, ten of this method's conduction edges were within about 0.8 eV, as often high as low. MgO's was about 3 eV too low, and that of an oxide of Al and Ti 1.5 eV too high. So a change in the barrier for electrons between insulators was no better than predicting none.", "caveats": ["By our own rule, a cell is partly crystallised if its cations' strongest Bragg peak is over half a perfect crystal's. Glassy ones have 0.15 to 0.4 of it, and some lie between.", "The hybrid's gaps of these glasses can miss those of real films by about 2 eV either way. Silica's is 9.9 eV against a measured 8.9 (Afanas'ev and Stesmans, 2000), and MgO's barriers on GaN are 2.3 eV for holes and 0.1 for electrons, against a measured 1.2 and 2.8 (Supardan and colleagues, 2019)."], "against_photoemission": "This very pair wasn't compared. In the check's ZrO₂ on GaN, the insulator's conduction edge over the channel's valence edge is 0.32 eV below one group's measured value, and the barrier for holes is 0.75 eV above one group's measured value. This design may miss by another amount.", "quench_ps": 13.8, "partly_crystallised": false, "strongest_bragg_peak_of_the_cations": 0.248, "barriers_ev": {"electrons": 1.715, "holes": 1.104}, "r2scan_gap_at_one_k_point_ev": 2.215, "largest_force_left_ev_angstrom": 0.106, "structure_from_learned_potential": {"lattice_angstrom": [[9.567, 5.524, 0.0], [-9.567, 5.524, 0.0], [0.0, 0.0, 44.97]], "sites_fractional": [["Ga", 0.0023, 0.5014, 0.623], ["Ga", 0.1685, 0.8344, 0.6224], ["Ga", 0.0043, 0.0005, 0.624], ["Ga", 0.1677, 0.3353, 0.6253], ["Ga", 0.3344, 0.6676, 0.6224], ["Ga", 0.3339, 0.1625, 0.6261], ["Ga", 0.5002, 0.5008, 0.6222], ["Ga", 0.6696, 0.8365, 0.622], ["Ga", 0.5034, 0.0031, 0.6228], ["Ga", 0.6661, 0.3328, 0.6241], ["Ga", 0.8321, 0.6686, 0.6235], ["Ga", 0.837, 0.1702, 0.6231], ["N", 0.1675, 0.6675, 0.6089], ["N", 0.3353, 0.0002, 0.6092], ["N", 0.1703, 0.1683, 0.6112], ["N", 0.3333, 0.5002, 0.6092], ["N", 0.5013, 0.8347, 0.6094], ["N", 0.4983, 0.3304, 0.6104], ["N", 0.6665, 0.6682, 0.6086], ["N", 0.8394, 0.0039, 0.6094], ["N", 0.6698, 0.1702, 0.609], ["N", 0.8332, 0.5011, 0.6104], ["N", 0.0002, 0.8327, 0.6094], ["N", 0.0043, 0.3366, 0.6092], ["Ga", 0.1666, 0.6667, 0.5658], ["Ga", 0.3338, 0.0005, 0.5661], ["Ga", 0.1676, 0.1672, 0.567], ["Ga", 0.3328, 0.4995, 0.5661], ["Ga", 0.5, 0.8335, 0.5659], ["Ga", 0.4994, 0.3321, 0.5666], ["Ga", 0.6667, 0.6668, 0.5656], ["Ga", 0.8348, 0.001, 0.5661], ["Ga", 0.6673, 0.1674, 0.5659], ["Ga", 0.8331, 0.5, 0.5664], ["Ga", 0.9998, 0.8333, 0.5661], ["Ga", 0.0011, 0.3338, 0.5661], ["N", 0.0, 0.5, 0.5519], ["N", 0.1667, 0.8333, 0.5519], ["N", 0.0, 0.0, 0.5519], ["N", 0.1667, 0.3333, 0.5519], ["N", 0.3333, 0.6667, 0.5519], ["N", 0.3333, 0.1667, 0.5519], ["N", 0.5, 0.5, 0.5519], ["N", 0.6667, 0.8333, 0.5519], ["N", 0.5, 0.0, 0.5519], ["N", 0.6667, 0.3333, 0.5519], ["N", 0.8333, 0.6667, 0.5519], ["N", 0.8333, 0.1667, 0.5519], ["Ga", 0.0, 0.5, 0.5084], ["Ga", 0.1667, 0.8333, 0.5084], ["Ga", 0.0, 0.0, 0.5084], ["Ga", 0.1667, 0.3333, 0.5084], ["Ga", 0.3333, 0.6667, 0.5084], ["Ga", 0.3333, 0.1667, 0.5084], ["Ga", 0.5, 0.5, 0.5084], ["Ga", 0.6667, 0.8333, 0.5084], ["Ga", 0.5, 0.0, 0.5084], ["Ga", 0.6667, 0.3333, 0.5084], ["Ga", 0.8333, 0.6667, 0.5084], ["Ga", 0.8333, 0.1667, 0.5084], ["N", 0.1667, 0.6667, 0.4942], ["N", 0.3333, 1.0, 0.4942], ["N", 0.1667, 0.1667, 0.4942], ["N", 0.3333, 0.5, 0.4942], ["N", 0.5, 0.8333, 0.4942], ["N", 0.5, 0.3333, 0.4942], ["N", 0.6667, 0.6667, 0.4942], ["N", 0.8333, 1.0, 0.4942], ["N", 0.6667, 0.1667, 0.4942], ["N", 0.8333, 0.5, 0.4942], ["N", 0.0, 0.8333, 0.4942], ["N", 1.0, 0.3333, 0.4942], ["Ga", 0.1667, 0.6667, 0.4507], ["Ga", 0.3333, 1.0, 0.4507], ["Ga", 0.1667, 0.1667, 0.4507], ["Ga", 0.3333, 0.5, 0.4507], ["Ga", 0.5, 0.8333, 0.4507], ["Ga", 0.5, 0.3333, 0.4507], ["Ga", 0.6667, 0.6667, 0.4507], ["Ga", 0.8333, 1.0, 0.4507], ["Ga", 0.6667, 0.1667, 0.4507], ["Ga", 0.8333, 0.5, 0.4507], ["Ga", 0.0, 0.8333, 0.4507], ["Ga", 1.0, 0.3333, 0.4507], ["N", 0.0, 0.5, 0.4364], ["N", 0.1667, 0.8333, 0.4364], ["N", 0.0, 0.0, 0.4364], ["N", 0.1667, 0.3333, 0.4364], ["N", 0.3333, 0.6667, 0.4364], ["N", 0.3333, 0.1667, 0.4364], ["N", 0.5, 0.5, 0.4364], ["N", 0.6667, 0.8333, 0.4364], ["N", 0.5, 0.0, 0.4364], ["N", 0.6667, 0.3333, 0.4364], ["N", 0.8333, 0.6667, 0.4364], ["N", 0.8333, 0.1667, 0.4364], ["Ga", 0.0, 0.5, 0.3929], ["Ga", 0.1667, 0.8333, 0.3929], ["Ga", 0.0, 0.0, 0.3929], ["Ga", 0.1667, 0.3333, 0.3929], ["Ga", 0.3333, 0.6667, 0.3929], ["Ga", 0.3333, 0.1667, 0.3929], ["Ga", 0.5, 0.5, 0.3929], ["Ga", 0.6667, 0.8333, 0.3929], ["Ga", 0.5, 0.0, 0.3929], ["Ga", 0.6667, 0.3333, 0.3929], ["Ga", 0.8333, 0.6667, 0.3929], ["Ga", 0.8333, 0.1667, 0.3929], ["N", 0.1667, 0.6667, 0.3787], ["N", 0.3333, 1.0, 0.3787], ["N", 0.1667, 0.1667, 0.3787], ["N", 0.3333, 0.5, 0.3787], ["N", 0.5, 0.8333, 0.3787], ["N", 0.5, 0.3333, 0.3787], ["N", 0.6667, 0.6667, 0.3787], ["N", 0.8333, 1.0, 0.3787], ["N", 0.6667, 0.1667, 0.3787], ["N", 0.8333, 0.5, 0.3787], ["N", 0.0, 0.8333, 0.3787], ["N", 1.0, 0.3333, 0.3787], ["H", 0.3333, 1.0, 0.356], ["H", 0.1667, 0.1667, 0.356], ["H", 0.3333, 0.5, 0.356], ["H", 0.5, 0.8333, 0.356], ["H", 0.6667, 0.6667, 0.356], ["H", 0.6667, 0.1667, 0.356], ["H", 0.8333, 0.5, 0.356], ["H", 0.0, 0.8333, 0.356], ["H", 1.0, 0.3333, 0.356], ["Ga", 0.0006, 0.4972, 0.9991], ["Ga", 0.1679, 0.8369, 0.0011], ["Ga", 0.98, 0.9843, 0.9988], ["Ga", 0.1644, 0.3263, 0.997], ["Ga", 0.3309, 0.6644, 0.9983], ["Ga", 0.3382, 0.1667, 0.9983], ["Ga", 0.5015, 0.5036, 0.0002], ["Ga", 0.6606, 0.8329, 0.0028], ["Ga", 0.5041, 0.9982, 0.0017], ["Ga", 0.6661, 0.333, 0.0011], ["Ga", 0.8402, 0.6616, 0.0018], ["Ga", 0.8322, 0.1696, 0.0004], ["N", 0.1643, 0.6659, 0.0136], ["N", 0.337, 0.0022, 0.014], ["N", 0.1613, 0.1557, 0.0109], ["N", 0.33, 0.4959, 0.0126], ["N", 0.4926, 0.827, 0.0157], ["N", 0.4982, 0.3347, 0.014], ["N", 0.6717, 0.6679, 0.0141], ["N", 0.8274, 0.0013, 0.0152], ["N", 0.6674, 0.1685, 0.0154], ["N", 0.8357, 0.4951, 0.0152], ["N", 1.0, 0.8321, 0.015], ["N", 0.0028, 0.333, 0.0135], ["Ga", 0.1664, 0.6662, 0.0572], ["Ga", 0.334, 0.0008, 0.0576], ["Ga", 0.166, 0.1651, 0.0561], ["Ga", 0.3323, 0.4994, 0.0568], ["Ga", 0.4982, 0.832, 0.0584], ["Ga", 0.4995, 0.3333, 0.0576], ["Ga", 0.6674, 0.6666, 0.0579], ["Ga", 0.8332, 0.0008, 0.0582], ["Ga", 0.6673, 0.1671, 0.0582], ["Ga", 0.8342, 0.4991, 0.0582], ["Ga", 0.0003, 0.8337, 0.0581], ["Ga", 0.0009, 0.3337, 0.0572], ["N", 0.0, 0.5, 0.072], ["N", 0.1667, 0.8333, 0.072], ["N", 0.0, 0.0, 0.072], ["N", 0.1667, 0.3333, 0.072], ["N", 0.3333, 0.6667, 0.072], ["N", 0.3333, 0.1667, 0.072], ["N", 0.5, 0.5, 0.072], ["N", 0.6667, 0.8333, 0.072], ["N", 0.5, 0.0, 0.072], ["N", 0.6667, 0.3333, 0.072], ["N", 0.8333, 0.6667, 0.072], ["N", 0.8333, 0.1667, 0.072], ["Ga", 0.0, 0.5, 0.1155], ["Ga", 0.1667, 0.8333, 0.1155], ["Ga", 0.0, 0.0, 0.1155], ["Ga", 0.1667, 0.3333, 0.1155], ["Ga", 0.3333, 0.6667, 0.1155], ["Ga", 0.3333, 0.1667, 0.1155], ["Ga", 0.5, 0.5, 0.1155], ["Ga", 0.6667, 0.8333, 0.1155], ["Ga", 0.5, 0.0, 0.1155], ["Ga", 0.6667, 0.3333, 0.1155], ["Ga", 0.8333, 0.6667, 0.1155], ["Ga", 0.8333, 0.1667, 0.1155], ["N", 0.1667, 0.6667, 0.1297], ["N", 0.3333, 1.0, 0.1297], ["N", 0.1667, 0.1667, 0.1297], ["N", 0.3333, 0.5, 0.1297], ["N", 0.5, 0.8333, 0.1297], ["N", 0.5, 0.3333, 0.1297], ["N", 0.6667, 0.6667, 0.1297], ["N", 0.8333, 1.0, 0.1297], ["N", 0.6667, 0.1667, 0.1297], ["N", 0.8333, 0.5, 0.1297], ["N", 0.0, 0.8333, 0.1297], ["N", 1.0, 0.3333, 0.1297], ["Ga", 0.1667, 0.6667, 0.1733], ["Ga", 0.3333, 1.0, 0.1733], ["Ga", 0.1667, 0.1667, 0.1733], ["Ga", 0.3333, 0.5, 0.1733], ["Ga", 0.5, 0.8333, 0.1733], ["Ga", 0.5, 0.3333, 0.1733], ["Ga", 0.6667, 0.6667, 0.1733], ["Ga", 0.8333, 1.0, 0.1733], ["Ga", 0.6667, 0.1667, 0.1733], ["Ga", 0.8333, 0.5, 0.1733], ["Ga", 0.0, 0.8333, 0.1733], ["Ga", 1.0, 0.3333, 0.1733], ["N", 0.0, 0.5, 0.1875], ["N", 0.1667, 0.8333, 0.1875], ["N", 0.0, 0.0, 0.1875], ["N", 0.1667, 0.3333, 0.1875], ["N", 0.3333, 0.6667, 0.1875], ["N", 0.3333, 0.1667, 0.1875], ["N", 0.5, 0.5, 0.1875], ["N", 0.6667, 0.8333, 0.1875], ["N", 0.5, 0.0, 0.1875], ["N", 0.6667, 0.3333, 0.1875], ["N", 0.8333, 0.6667, 0.1875], ["N", 0.8333, 0.1667, 0.1875], ["Ga", 0.0, 0.5, 0.231], ["Ga", 0.1667, 0.8333, 0.231], ["Ga", 0.0, 0.0, 0.231], ["Ga", 0.1667, 0.3333, 0.231], ["Ga", 0.3333, 0.6667, 0.231], ["Ga", 0.3333, 0.1667, 0.231], ["Ga", 0.5, 0.5, 0.231], ["Ga", 0.6667, 0.8333, 0.231], ["Ga", 0.5, 0.0, 0.231], ["Ga", 0.6667, 0.3333, 0.231], ["Ga", 0.8333, 0.6667, 0.231], ["Ga", 0.8333, 0.1667, 0.231], ["N", 0.1667, 0.6667, 0.2453], ["N", 0.3333, 1.0, 0.2453], ["N", 0.1667, 0.1667, 0.2453], ["N", 0.3333, 0.5, 0.2453], ["N", 0.5, 0.8333, 0.2453], ["N", 0.5, 0.3333, 0.2453], ["N", 0.6667, 0.6667, 0.2453], ["N", 0.8333, 1.0, 0.2453], ["N", 0.6667, 0.1667, 0.2453], ["N", 0.8333, 0.5, 0.2453], ["N", 0.0, 0.8333, 0.2453], ["N", 1.0, 0.3333, 0.2453], ["H", 0.3333, 1.0, 0.2679], ["H", 0.1667, 0.1667, 0.2679], ["H", 0.3333, 0.5, 0.2679], ["H", 0.5, 0.8333, 0.2679], ["H", 0.6667, 0.6667, 0.2679], ["H", 0.6667, 0.1667, 0.2679], ["H", 0.8333, 0.5, 0.2679], ["H", 0.0, 0.8333, 0.2679], ["H", 1.0, 0.3333, 0.2679], ["O", 0.912, 0.4196, 0.8431], ["O", 0.848, 0.6417, 0.9604], ["O", 0.1417, 0.9093, 0.8506], ["O", 0.1437, 0.2988, 0.9562], ["Zr", 0.1715, 0.9674, 0.6964], ["Ba", 0.2422, 0.1884, 0.8542], ["O", 0.6784, 0.5447, 0.9137], ["Ba", 0.7809, 0.1806, 0.7673], ["Zr", 0.0469, 0.5436, 0.8753], ["O", 0.4314, 0.74, 0.7711], ["O", 0.7242, 0.8566, 0.7697], ["Zr", 0.6153, 0.9566, 0.6953], ["O", 0.3042, 0.6634, 0.9579], ["O", 0.8723, 0.3636, 0.904], ["O", 0.1334, 0.4402, 0.8943], ["O", 0.8482, 0.2003, 0.663], ["O", 0.2538, 0.7167, 0.8959], ["O", 0.3149, 0.4272, 0.8313], ["Zr", 0.0882, 0.8032, 0.8096], ["O", 0.3328, 0.1246, 0.6671], ["Zr", 0.3997, 0.3218, 0.7443], ["O", 0.3757, 0.1808, 0.9558], ["O", 0.0081, 0.1544, 0.7587], ["Zr", 0.4921, 0.1468, 0.6972], ["O", 0.4421, 0.9505, 0.7172], ["O", 0.3195, 0.657, 0.6637], ["O", 0.5455, 0.7662, 0.7128], ["O", 0.9889, 0.6367, 0.9065], ["O", 0.8038, 0.6769, 0.6643], ["Zr", 0.7303, 0.992, 0.9343], ["O", 0.9676, 0.3239, 0.7207], ["Ba", 0.7239, 0.1634, 0.8626], ["O", 0.4551, 0.8621, 0.8438], ["O", 0.9736, 0.7846, 0.7663], ["Ba", 0.1236, 0.0426, 0.9304], ["O", 0.752, 0.0043, 0.8223], ["O", 0.2365, 0.5761, 0.7173], ["O", 0.8153, 0.0147, 0.7104], ["O", 0.9196, 0.1216, 0.9079], ["O", 0.6815, 0.1683, 0.7114], ["Zr", 0.5632, 0.6774, 0.7499], ["Zr", 0.8072, 0.4691, 0.9297], ["Zr", 0.006, 0.3076, 0.9283], ["O", 0.1705, 0.8289, 0.6636], ["O", 0.7313, 0.8266, 0.9083], ["Zr", 0.8339, 0.855, 0.6901], ["O", 0.8386, 0.1745, 0.9589], ["O", 0.6571, 0.5514, 0.7721], ["O", 0.6328, 0.819, 0.9618], ["O", 0.178, 0.3469, 0.6663], ["O", 0.3128, 0.9826, 0.9054], ["O", 0.3968, 0.485, 0.7692], ["Zr", 0.6561, 0.5117, 0.6917], ["O", 0.8899, 0.6643, 0.8224], ["O", 0.1717, 0.851, 0.9598], ["Zr", 0.1668, 0.6952, 0.9376], ["O", 0.2388, 0.3077, 0.7194], ["O", 0.5274, 0.0227, 0.6632], ["Zr", 0.2993, 0.8802, 0.8655], ["O", 0.4993, 0.5024, 0.6633], ["Zr", 0.8442, 0.3396, 0.6902], ["Zr", 0.4868, 0.3689, 0.9299], ["O", 0.3219, 0.1086, 0.7251], ["Ba", 0.4031, 0.5983, 0.8832], ["Zr", 0.1662, 0.6662, 0.6893], ["Ba", 0.174, 0.4906, 0.7867], ["Zr", 0.0274, 0.1856, 0.7149], ["O", 0.0137, 0.9624, 0.8083], ["O", 0.6692, 0.2406, 0.8092], ["Zr", 0.4608, 0.1251, 0.8048], ["O", 0.5181, 0.9965, 0.7815], ["O", 0.5621, 0.3314, 0.7204], ["Zr", 0.4918, 0.4848, 0.8106], ["O", 0.5267, 0.5311, 0.9589], ["O", 0.0157, 0.9699, 0.7211], ["O", 0.6683, 0.3435, 0.9605], ["O", 0.6618, 0.3405, 0.6665], ["O", 0.6028, 0.4267, 0.8351], ["O", 0.4165, 0.0895, 0.8465], ["O", 0.0012, 0.4959, 0.956], ["Zr", 0.3314, 0.4986, 0.6908], ["O", 0.5434, 0.0071, 0.9621], ["Zr", 0.5684, 0.861, 0.8094], ["Zr", 0.8383, 0.5949, 0.7526], ["O", 0.7536, 0.6949, 0.7207], ["Zr", 0.4871, 0.0877, 0.9291], ["Zr", 0.3286, 0.8535, 0.7581], ["O", 0.162, 0.7034, 0.7793], ["Zr", 0.7837, 0.4537, 0.8182], ["O", 0.015, 0.981, 0.6657], ["O", 0.8648, 0.4587, 0.7764], ["O", 0.8379, 0.5111, 0.7116], ["O", 0.2732, 0.9649, 0.7867], ["O", 0.5809, 0.2716, 0.9082], ["O", 0.4152, 0.2687, 0.7876], ["Ba", 0.8275, 0.8273, 0.8526], ["O", 0.3481, 0.3406, 0.9009], ["O", 0.9043, 0.9212, 0.9602], ["O", 0.6015, 0.0146, 0.9069], ["O", 0.4931, 0.5094, 0.718], ["Zr", 0.7222, 0.7107, 0.9435], ["O", 0.5787, 0.6884, 0.8236], ["O", 0.1547, 0.6894, 0.8414], ["Zr", 0.9351, 0.9469, 0.7694], ["O", 0.0055, 0.5119, 0.665], ["O", 0.6912, 0.8668, 0.6626], ["O", 0.1645, 0.8033, 0.7201]]}, "structure_after_r2scan": {"lattice_angstrom": [[9.567, 5.524, 0.0], [-9.567, 5.524, 0.0], [0.0, 0.0, 44.97]], "sites_fractional": [["Ga", 0.0012, 0.5019, 0.6236], ["Ga", 0.1675, 0.8349, 0.6225], ["Ga", 0.0025, 0.0003, 0.6243], ["Ga", 0.1655, 0.3341, 0.6258], ["Ga", 0.3333, 0.6675, 0.6227], ["Ga", 0.3325, 0.1625, 0.6262], ["Ga", 0.4986, 0.5007, 0.6224], ["Ga", 0.668, 0.8369, 0.6223], ["Ga", 0.5022, 0.0036, 0.6229], ["Ga", 0.6646, 0.333, 0.6243], ["Ga", 0.8305, 0.6688, 0.624], ["Ga", 0.8363, 0.1705, 0.624], ["N", 0.1664, 0.6676, 0.6091], ["N", 0.3343, 0.0007, 0.6092], ["N", 0.1689, 0.1682, 0.6112], ["N", 0.3312, 0.4994, 0.6094], ["N", 0.5, 0.835, 0.6095], ["N", 0.4972, 0.3307, 0.6104], ["N", 0.6651, 0.6685, 0.6088], ["N", 0.8382, 0.0044, 0.6096], ["N", 0.6696, 0.1707, 0.6093], ["N", 0.8322, 0.5015, 0.6106], ["N", 0.9988, 0.8327, 0.6096], ["N", 0.0031, 0.3369, 0.6096], ["Ga", 0.1665, 0.6667, 0.5659], ["Ga", 0.3337, 0.0006, 0.5661], ["Ga", 0.1675, 0.1673, 0.5671], ["Ga", 0.3324, 0.4993, 0.5662], ["Ga", 0.4999, 0.8336, 0.566], ["Ga", 0.4993, 0.3321, 0.5666], ["Ga", 0.6666, 0.667, 0.5658], ["Ga", 0.8347, 0.0013, 0.5663], ["Ga", 0.6675, 0.1676, 0.5662], ["Ga", 0.8331, 0.5002, 0.5666], ["Ga", 0.9995, 0.8332, 0.5662], ["Ga", 0.0009, 0.3338, 0.5664], ["N", 0.0, 0.5, 0.5519], ["N", 0.1667, 0.8333, 0.5519], ["N", 0.0, 0.0, 0.5519], ["N", 0.1667, 0.3333, 0.5519], ["N", 0.3333, 0.6667, 0.5519], ["N", 0.3333, 0.1667, 0.5519], ["N", 0.5, 0.5, 0.5519], ["N", 0.6667, 0.8333, 0.5519], ["N", 0.5, 0.0, 0.5519], ["N", 0.6667, 0.3333, 0.5519], ["N", 0.8333, 0.6667, 0.5519], ["N", 0.8333, 0.1667, 0.5519], ["Ga", 0.0, 0.5, 0.5084], ["Ga", 0.1667, 0.8333, 0.5084], ["Ga", 0.0, 0.0, 0.5084], ["Ga", 0.1667, 0.3333, 0.5084], ["Ga", 0.3333, 0.6667, 0.5084], ["Ga", 0.3333, 0.1667, 0.5084], ["Ga", 0.5, 0.5, 0.5084], ["Ga", 0.6667, 0.8333, 0.5084], ["Ga", 0.5, 0.0, 0.5084], ["Ga", 0.6667, 0.3333, 0.5084], ["Ga", 0.8333, 0.6667, 0.5084], ["Ga", 0.8333, 0.1667, 0.5084], ["N", 0.1667, 0.6667, 0.4942], ["N", 0.3333, 1.0, 0.4942], ["N", 0.1667, 0.1667, 0.4942], ["N", 0.3333, 0.5, 0.4942], ["N", 0.5, 0.8333, 0.4942], ["N", 0.5, 0.3333, 0.4942], ["N", 0.6667, 0.6667, 0.4942], ["N", 0.8333, 1.0, 0.4942], ["N", 0.6667, 0.1667, 0.4942], ["N", 0.8333, 0.5, 0.4942], ["N", 0.0, 0.8333, 0.4942], ["N", 1.0, 0.3333, 0.4942], ["Ga", 0.1667, 0.6667, 0.4507], ["Ga", 0.3333, 1.0, 0.4507], ["Ga", 0.1667, 0.1667, 0.4507], ["Ga", 0.3333, 0.5, 0.4507], ["Ga", 0.5, 0.8333, 0.4507], ["Ga", 0.5, 0.3333, 0.4507], ["Ga", 0.6667, 0.6667, 0.4507], ["Ga", 0.8333, 1.0, 0.4507], ["Ga", 0.6667, 0.1667, 0.4507], ["Ga", 0.8333, 0.5, 0.4507], ["Ga", 0.0, 0.8333, 0.4507], ["Ga", 1.0, 0.3333, 0.4507], ["N", 0.0, 0.5, 0.4364], ["N", 0.1667, 0.8333, 0.4364], ["N", 0.0, 0.0, 0.4364], ["N", 0.1667, 0.3333, 0.4364], ["N", 0.3333, 0.6667, 0.4364], ["N", 0.3333, 0.1667, 0.4364], ["N", 0.5, 0.5, 0.4364], ["N", 0.6667, 0.8333, 0.4364], ["N", 0.5, 0.0, 0.4364], ["N", 0.6667, 0.3333, 0.4364], ["N", 0.8333, 0.6667, 0.4364], ["N", 0.8333, 0.1667, 0.4364], ["Ga", 0.0, 0.5, 0.3929], ["Ga", 0.1667, 0.8333, 0.3929], ["Ga", 0.0, 0.0, 0.3929], ["Ga", 0.1667, 0.3333, 0.3929], ["Ga", 0.3333, 0.6667, 0.3929], ["Ga", 0.3333, 0.1667, 0.3929], ["Ga", 0.5, 0.5, 0.3929], ["Ga", 0.6667, 0.8333, 0.3929], ["Ga", 0.5, 0.0, 0.3929], ["Ga", 0.6667, 0.3333, 0.3929], ["Ga", 0.8333, 0.6667, 0.3929], ["Ga", 0.8333, 0.1667, 0.3929], ["N", 0.1667, 0.6667, 0.3787], ["N", 0.3333, 1.0, 0.3787], ["N", 0.1667, 0.1667, 0.3787], ["N", 0.3333, 0.5, 0.3787], ["N", 0.5, 0.8333, 0.3787], ["N", 0.5, 0.3333, 0.3787], ["N", 0.6667, 0.6667, 0.3787], ["N", 0.8333, 1.0, 0.3787], ["N", 0.6667, 0.1667, 0.3787], ["N", 0.8333, 0.5, 0.3787], ["N", 0.0, 0.8333, 0.3787], ["N", 1.0, 0.3333, 0.3787], ["H", 0.3333, 1.0, 0.356], ["H", 0.1667, 0.1667, 0.356], ["H", 0.3333, 0.5, 0.356], ["H", 0.5, 0.8333, 0.356], ["H", 0.6667, 0.6667, 0.356], ["H", 0.6667, 0.1667, 0.356], ["H", 0.8333, 0.5, 0.356], ["H", 0.0, 0.8333, 0.356], ["H", 1.0, 0.3333, 0.356], ["Ga", 0.0037, 0.5003, 0.9989], ["Ga", 0.1673, 0.8367, 0.0015], ["Ga", 0.9808, 0.9856, 0.9985], ["Ga", 0.1651, 0.3276, 0.9969], ["Ga", 0.3313, 0.6676, 0.998], ["Ga", 0.3386, 0.1654, 0.9981], ["Ga", 0.5008, 0.5023, 0.9996], ["Ga", 0.6612, 0.8324, 0.0027], ["Ga", 0.5057, 0.9993, 0.0027], ["Ga", 0.667, 0.3337, 0.0006], ["Ga", 0.8408, 0.6632, 0.0025], ["Ga", 0.8331, 0.1705, 0.0], ["N", 0.1655, 0.6673, 0.0142], ["N", 0.3378, 0.0021, 0.0143], ["N", 0.1625, 0.1568, 0.0108], ["N", 0.3308, 0.4981, 0.0122], ["N", 0.4941, 0.8274, 0.0159], ["N", 0.4986, 0.3343, 0.0138], ["N", 0.6708, 0.6667, 0.0142], ["N", 0.8276, 0.0017, 0.0151], ["N", 0.6696, 0.1708, 0.0155], ["N", 0.8368, 0.496, 0.015], ["N", 0.9999, 0.8337, 0.0154], ["N", 0.0037, 0.3343, 0.0134], ["Ga", 0.1665, 0.6663, 0.0573], ["Ga", 0.334, 0.0009, 0.0577], ["Ga", 0.166, 0.1651, 0.056], ["Ga", 0.3324, 0.4998, 0.0565], ["Ga", 0.4983, 0.8319, 0.0584], ["Ga", 0.4996, 0.3333, 0.0573], ["Ga", 0.6671, 0.6663, 0.0578], ["Ga", 0.8332, 0.001, 0.058], ["Ga", 0.6679, 0.1678, 0.0582], ["Ga", 0.8343, 0.499, 0.058], ["Ga", 0.0003, 0.8341, 0.0582], ["Ga", 0.0009, 0.3339, 0.057], ["N", 0.0, 0.5, 0.072], ["N", 0.1667, 0.8333, 0.072], ["N", 0.0, 0.0, 0.072], ["N", 0.1667, 0.3333, 0.072], ["N", 0.3333, 0.6667, 0.072], ["N", 0.3333, 0.1667, 0.072], ["N", 0.5, 0.5, 0.072], ["N", 0.6667, 0.8333, 0.072], ["N", 0.5, 0.0, 0.072], ["N", 0.6667, 0.3333, 0.072], ["N", 0.8333, 0.6667, 0.072], ["N", 0.8333, 0.1667, 0.072], ["Ga", 0.0, 0.5, 0.1155], ["Ga", 0.1667, 0.8333, 0.1155], ["Ga", 0.0, 0.0, 0.1155], ["Ga", 0.1667, 0.3333, 0.1155], ["Ga", 0.3333, 0.6667, 0.1155], ["Ga", 0.3333, 0.1667, 0.1155], ["Ga", 0.5, 0.5, 0.1155], ["Ga", 0.6667, 0.8333, 0.1155], ["Ga", 0.5, 0.0, 0.1155], ["Ga", 0.6667, 0.3333, 0.1155], ["Ga", 0.8333, 0.6667, 0.1155], ["Ga", 0.8333, 0.1667, 0.1155], ["N", 0.1667, 0.6667, 0.1297], ["N", 0.3333, 1.0, 0.1297], ["N", 0.1667, 0.1667, 0.1297], ["N", 0.3333, 0.5, 0.1297], ["N", 0.5, 0.8333, 0.1297], ["N", 0.5, 0.3333, 0.1297], ["N", 0.6667, 0.6667, 0.1297], ["N", 0.8333, 1.0, 0.1297], ["N", 0.6667, 0.1667, 0.1297], ["N", 0.8333, 0.5, 0.1297], ["N", 0.0, 0.8333, 0.1297], ["N", 1.0, 0.3333, 0.1297], ["Ga", 0.1667, 0.6667, 0.1733], ["Ga", 0.3333, 1.0, 0.1733], ["Ga", 0.1667, 0.1667, 0.1733], ["Ga", 0.3333, 0.5, 0.1733], ["Ga", 0.5, 0.8333, 0.1733], ["Ga", 0.5, 0.3333, 0.1733], ["Ga", 0.6667, 0.6667, 0.1733], ["Ga", 0.8333, 1.0, 0.1733], ["Ga", 0.6667, 0.1667, 0.1733], ["Ga", 0.8333, 0.5, 0.1733], ["Ga", 0.0, 0.8333, 0.1733], ["Ga", 1.0, 0.3333, 0.1733], ["N", 0.0, 0.5, 0.1875], ["N", 0.1667, 0.8333, 0.1875], ["N", 0.0, 0.0, 0.1875], ["N", 0.1667, 0.3333, 0.1875], ["N", 0.3333, 0.6667, 0.1875], ["N", 0.3333, 0.1667, 0.1875], ["N", 0.5, 0.5, 0.1875], ["N", 0.6667, 0.8333, 0.1875], ["N", 0.5, 0.0, 0.1875], ["N", 0.6667, 0.3333, 0.1875], ["N", 0.8333, 0.6667, 0.1875], ["N", 0.8333, 0.1667, 0.1875], ["Ga", 0.0, 0.5, 0.231], ["Ga", 0.1667, 0.8333, 0.231], ["Ga", 0.0, 0.0, 0.231], ["Ga", 0.1667, 0.3333, 0.231], ["Ga", 0.3333, 0.6667, 0.231], ["Ga", 0.3333, 0.1667, 0.231], ["Ga", 0.5, 0.5, 0.231], ["Ga", 0.6667, 0.8333, 0.231], ["Ga", 0.5, 0.0, 0.231], ["Ga", 0.6667, 0.3333, 0.231], ["Ga", 0.8333, 0.6667, 0.231], ["Ga", 0.8333, 0.1667, 0.231], ["N", 0.1667, 0.6667, 0.2453], ["N", 0.3333, 1.0, 0.2453], ["N", 0.1667, 0.1667, 0.2453], ["N", 0.3333, 0.5, 0.2453], ["N", 0.5, 0.8333, 0.2453], ["N", 0.5, 0.3333, 0.2453], ["N", 0.6667, 0.6667, 0.2453], ["N", 0.8333, 1.0, 0.2453], ["N", 0.6667, 0.1667, 0.2453], ["N", 0.8333, 0.5, 0.2453], ["N", 0.0, 0.8333, 0.2453], ["N", 1.0, 0.3333, 0.2453], ["H", 0.3333, 1.0, 0.2679], ["H", 0.1667, 0.1667, 0.2679], ["H", 0.3333, 0.5, 0.2679], ["H", 0.5, 0.8333, 0.2679], ["H", 0.6667, 0.6667, 0.2679], ["H", 0.6667, 0.1667, 0.2679], ["H", 0.8333, 0.5, 0.2679], ["H", 0.0, 0.8333, 0.2679], ["H", 1.0, 0.3333, 0.2679], ["O", 0.897, 0.4179, 0.844], ["O", 0.8513, 0.6477, 0.9613], ["O", 0.1302, 0.906, 0.8513], ["O", 0.146, 0.3032, 0.9562], ["Zr", 0.1672, 0.9676, 0.6966], ["Ba", 0.2237, 0.1833, 0.8521], ["O", 0.6832, 0.5339, 0.9141], ["Ba", 0.7728, 0.1801, 0.7677], ["Zr", 0.0431, 0.5341, 0.875], ["O", 0.4257, 0.7408, 0.7705], ["O", 0.7187, 0.8562, 0.7707], ["Zr", 0.6115, 0.9582, 0.6951], ["O", 0.3081, 0.6813, 0.9579], ["O", 0.8743, 0.3648, 0.9051], ["O", 0.1253, 0.4197, 0.8911], ["O", 0.849, 0.2001, 0.6642], ["O", 0.2495, 0.6953, 0.8925], ["O", 0.3082, 0.4239, 0.8306], ["Zr", 0.0799, 0.8021, 0.8092], ["O", 0.3291, 0.1267, 0.6672], ["Zr", 0.3939, 0.3211, 0.7445], ["O", 0.3756, 0.1724, 0.956], ["O", 0.0003, 0.155, 0.7574], ["Zr", 0.4871, 0.1466, 0.6972], ["O", 0.4362, 0.9515, 0.7168], ["O", 0.3177, 0.6554, 0.6638], ["O", 0.5424, 0.7693, 0.713], ["O", 0.9968, 0.6399, 0.9065], ["O", 0.7999, 0.6763, 0.6646], ["Zr", 0.7371, 0.9882, 0.9346], ["O", 0.964, 0.328, 0.721], ["Ba", 0.7045, 0.1655, 0.8642], ["O", 0.4424, 0.8557, 0.8427], ["O", 0.9687, 0.7863, 0.7663], ["Ba", 0.1225, 0.0394, 0.9292], ["O", 0.7398, 0.0041, 0.8241], ["O", 0.2331, 0.5759, 0.7175], ["O", 0.8102, 0.0136, 0.7108], ["O", 0.9226, 0.1159, 0.9083], ["O", 0.6771, 0.1693, 0.7116], ["Zr", 0.5585, 0.6797, 0.7499], ["Zr", 0.8247, 0.479, 0.9321], ["Zr", 0.0086, 0.304, 0.9274], ["O", 0.1686, 0.83, 0.6635], ["O", 0.7358, 0.8212, 0.9085], ["Zr", 0.8296, 0.8548, 0.6902], ["O", 0.8427, 0.1744, 0.9586], ["O", 0.6536, 0.5513, 0.7726], ["O", 0.6336, 0.8131, 0.962], ["O", 0.1708, 0.3407, 0.6671], ["O", 0.2934, 0.9325, 0.9093], ["O", 0.3939, 0.4868, 0.7689], ["Zr", 0.6502, 0.5113, 0.692], ["O", 0.8806, 0.6665, 0.8215], ["O", 0.1678, 0.8551, 0.9609], ["Zr", 0.1805, 0.717, 0.9347], ["O", 0.231, 0.3098, 0.7206], ["O", 0.5239, 0.0242, 0.6632], ["Zr", 0.2853, 0.8662, 0.8644], ["O", 0.4938, 0.5007, 0.6633], ["Zr", 0.8396, 0.342, 0.6905], ["Zr", 0.4913, 0.3561, 0.9288], ["O", 0.316, 0.1081, 0.7251], ["Ba", 0.3983, 0.5826, 0.8813], ["Zr", 0.1661, 0.6694, 0.6892], ["Ba", 0.1634, 0.4841, 0.7794], ["Zr", 0.0207, 0.1886, 0.7129], ["O", 0.0096, 0.9689, 0.8077], ["O", 0.6598, 0.2413, 0.8099], ["Zr", 0.4522, 0.1229, 0.8058], ["O", 0.5106, 0.9967, 0.782], ["O", 0.5556, 0.3305, 0.7203], ["Zr", 0.4859, 0.485, 0.8102], ["O", 0.526, 0.5208, 0.9584], ["O", 0.0112, 0.9697, 0.7207], ["O", 0.6736, 0.3467, 0.9599], ["O", 0.6588, 0.3415, 0.6666], ["O", 0.5967, 0.4309, 0.836], ["O", 0.4051, 0.0827, 0.8476], ["O", 0.0099, 0.5057, 0.9563], ["Zr", 0.3268, 0.4965, 0.6908], ["O", 0.5517, 0.009, 0.9638], ["Zr", 0.5612, 0.8596, 0.8094], ["Zr", 0.8344, 0.5959, 0.7528], ["O", 0.7477, 0.6944, 0.7208], ["Zr", 0.4762, 0.0626, 0.93], ["Zr", 0.3231, 0.8553, 0.7584], ["O", 0.1575, 0.7046, 0.7792], ["Zr", 0.7755, 0.4555, 0.8181], ["O", 0.0103, 0.9821, 0.6658], ["O", 0.8611, 0.4598, 0.7765], ["O", 0.8301, 0.5087, 0.7119], ["O", 0.2659, 0.965, 0.7873], ["O", 0.5584, 0.2372, 0.9073], ["O", 0.4085, 0.2678, 0.7877], ["Ba", 0.8219, 0.8313, 0.852], ["O", 0.3464, 0.3263, 0.9011], ["O", 0.9058, 0.9271, 0.9601], ["O", 0.5986, 0.9996, 0.9079], ["O", 0.4873, 0.5091, 0.718], ["Zr", 0.7177, 0.7017, 0.943], ["O", 0.5697, 0.687, 0.8243], ["O", 0.1403, 0.6858, 0.8408], ["Zr", 0.9308, 0.9498, 0.7687], ["O", 0.0036, 0.513, 0.6655], ["O", 0.6871, 0.867, 0.6628], ["O", 0.1587, 0.8017, 0.72]]}, "definitions": "The barrier for holes is the channel's valence edge less the insulator's, and that for electrons is the insulator's conduction edge less the channel's. By our own rule, the glass's valence edge passes over one filled level for every 20 anions, which in oxides usually puts it 0.2 to 0.7 eV under the highest, and with nitrogen can put it further. Its conduction edge passes over up to as many empty levels that are spread over fewer than ten atoms.", "run_times": ["r²SCAN and HSE06 on the channel's crystal (4 atoms): 11 s on 16 vCPUs (Intel Xeon).", "melt, quench and vibrations of the glass with PET-MAD, 6 runs (98 atoms): 1,676 to 2,927 s each on 4 vCPUs (AMD EPYC).", "r²SCAN relaxation of the glass in the DFT code, 6 runs (98 atoms): 143 to 767 s each on 16 vCPUs (AMD EPYC, Intel Xeon).", "levels of the glass in the DFT code, once with HSE06 and twice with dielectric-dependent PBE0, 6 runs (98 atoms): 213 to 556 s each on 16 vCPUs (AMD EPYC, Intel Xeon).", "melt and quench of the insulator on the channel with PET-MAD, 10 runs (275 atoms): 570 to 2,862 s each on 16 vCPUs (AMD EPYC, Intel Xeon).", "r²SCAN relaxation of the stack in the DFT code, 10 runs (365 atoms): 287 to 977 s each on 16 vCPUs (AMD EPYC, Intel Xeon)."]}